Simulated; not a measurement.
{"formula": "V3Cr3Si2", "space_group": "Pmm2", "property": "orbital make-up of the electronic states", "method": {"name": "r²SCAN, with Löwdin's projections of the states", "program": "our DFT code", "known_error": "In our tests on 61 crystals, our DFT code and VASP agreed within 0.05 eV on a centre and 1 point on a share nine times in ten, but another choice of orbitals often changes a share by 10 to 60% of itself, and typically moves a centre by 0.1 eV, or by 0.3 for an early metal's d and 0.7 for a metal's p."}, "notes": ["Our DFT code projects the states on free atoms' orbitals, made orthogonal by Löwdin's method, and our own script averages over energy, so counts and shares are approximate.", "A shell's centre is the mean energy of the middle 80% of its filled states, over all its element's atoms, and its marks are the means around their 10% and 90% points. Its count includes its share of the bonds, so a formally empty shell has one too.", "Energies are from the Fermi level, and states are counted down to −17 eV. A shell may have gaps between its marks, so its centre is a mean and needn't be a level. Weight in a distant band can pull a mark far out, and the centre too.", "Densities of states are of both spins, and are converged to about 5%, except beside narrow peaks and in dips. Those at the Fermi level are averaged over about 0.1 eV, so beside a steep edge they take in its tail.", "The rest of the states lies in shells that aren't named, such as most elements' outer s, or in no orbital, as between the atoms. Most metals' empty p shells aren't projected on, so their neighbours' counts and shares take in part of that weight.", "The remaining notes are on the crystal's structure and ground state.", "r²SCAN puts the magnetic metals Cr, Fe and Co too low in energy beside many of their compounds, so one that has been made can seem unstable, most of all where that element is among its competing phases."], "caution": "The crystal's structure or ground state is in some doubt; see the notes after the results.", "structure": {"cell": {"a": 4.565, "b": 4.591, "c": 4.58}, "sites": [["V", "1a", 0, 0, 0], ["V", "2f", 0.2502, 0.5, 0.2528], ["Cr", "1a", 0, 0, 0.5019], ["Cr", "2h", 0.5, 0.2493, 0.7526], ["Si", "1b", 0, 0.5, 0.7519], ["Si", "1c", 0.5, 0, 0.2539]], "relaxed_in": "r²SCAN", "starting_structure": "a calculated one from the Open Quantum Materials Database"}, "values": {"filled_shells": {"V 3d": {"electrons_per_atom": 4.0, "centre_eV": -1.95, "lower_mark_eV": -4.4, "upper_mark_eV": -0.5}, "Cr 3d": {"electrons_per_atom": 5.3, "centre_eV": -2.06, "lower_mark_eV": -4.4, "upper_mark_eV": -0.6}, "Si 3p": {"electrons_per_atom": 3.1, "centre_eV": -3.98, "lower_mark_eV": -5.7, "upper_mark_eV": -1.7}}, "states_at_the_fermi_level_per_eV_per_atom": 0.41, "mean_states_per_eV_per_atom_in_ranges_from_the_fermi_level": {"−1.5 to 0 eV": 1.02, "−0.3 to 0 eV": 0.35, "0 to 0.3 eV": 0.52, "0 to 1.5 eV": 0.76}, "shares_at_the_fermi_level_percent": {"Cr 3d": 46, "V 3d": 45, "Si 3p": 4, "the rest": 5}, "states_at_the_fermi_level_per_eV_per_atom_of_its_element": {"V 3d": 0.5, "Cr 3d": 0.51, "Si 3p": 0.063}}, "ground_state": {"method": "r²SCAN", "program": "our DFT code", "energy_above_hull_meV_per_atom": 10, "magnetic_order": "antiferromagnetic"}, "notes_on_the_results": {"notes": ["Within 1.5 eV of the Fermi level the density of states, per eV and atom and averaged over about 0.1 eV, is highest (1.51) at −0.60 eV. It stays above half of that from −2.73 to −0.38 eV, which reaches beyond those 1.5 eV. Within 1.5 eV of the Fermi level it is lowest (0.34) at −0.20 eV.", "The remaining notes are on the crystal's structure and ground state.", "Another structure of this formula, one from the Materials Project in space group R32, lies 5 meV per atom below the crystal.", "DFT often gives a metal weak moments that the real one lacks, so this one's may not be real."]}, "run_times": {"this_property": ["Our DFT code, r²SCAN single point with density of states (16 atoms, 288 k-points, 1,400-point k-mesh for the density of states, spin-polarised): 1.7 min on 16 vCPUs (AMD EPYC)."]}}